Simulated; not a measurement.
{"material": "Ni(111) on ZrN(001) (rock salt structure)", "family": "metal films on conducting carbides and nitrides", "design": {"metal": "Ni(111)", "substrate": "ZrN(001)"}, "interface": "Ni(111) on ZrN(001) (rock salt structure)", "metal_structure": "fcc", "model": "A clean film on a clean face, at 0 K. It is strained to a common cell with at least six of its atoms to a layer, and never to a smaller one or a multiple of that, even where the two lattices match, so it usually meets the face at many different sites. The work of adhesion is the work to part them, or twice the metal's surface energy if that is less. The contact angle follows from it by the Young–Dupré equation.", "method": "r²SCAN+rVV10 with PAW at 450 eV, in the DFT code. The learned potential PET-MAD searched for the face's reconstruction and the film's placing, and DFT relaxed the lowest that it found, with the ceramic's lower half held and the film's outer layers rigid. There is no dipole correction. Each material's crystal and surface energy, and an insulator's band edges, were calculated once beforehand, and aren't among this design's timed runs.", "check_against_measurements": {"summary": "The work of adhesion was compared with published wetting, mostly read at second hand (Samsonov 1980, Xiao 1996, Nicholas 1998, Frage 2002, and others). Nearly all is of liquid drops, whose works were divided by 0.78, the median ratio of the liquids' measured tensions to the calculated surface energies. Only six pairs on these crystals were scored, too few for a verdict. Changes between Ag, Cu, Co and Ni on TiN were 0.89 J/m² off, against 1.68 for predicting none. The one change of substrate was 2.7 J/m² off, against a single doubtful angle for Co on ZrN, so the least change is supported only for a change of metal. On TiN and TiC, Ag, Cu, Co and Sn came out 0.5 to 1.2 J/m² too high. Pairs that reacted in the laboratory or were disputed were left out, though some are allowed here, such as Co on TiC. The angle was not scored, and the height is unchecked. Those six are all on the rock salt structure. Two that were found later, Cu on Mo₂C and Ag on Ti₂SnC, were missed by 0.1 and 0.2 J/m². The second was calculated to wet fully, so its value is just twice silver's surface energy. The other structures are unchecked, as are films of Sb, Bi and compounds.", "properties": {"work of adhesion": {"bar": "missed, with an error in a change of 1.30 J/m² where at most 0.45 was allowed, on 4 independent changes where 8 were needed", "least_change_taken_as_resolved": "1.5 J/m²"}}}, "warnings": ["The pair was screened for reactions by a potential with no spin, which can miss this metal's."], "work_of_adhesion_J_per_m2": 3.18, "work_to_part_J_per_m2": 3.18, "work_to_part_before_sides_relax_J_per_m2": 4.46, "work_to_part_by_PET_MAD_J_per_m2": 2.51, "given_back_as_sides_relax_J_per_m2": {"film": 0.26, "ceramic": 1.02}, "contact_angle_degrees": 73, "metal_surface_energy_J_per_m2": 2.47, "ceramic_surface_energy_mean_of_both_faces_J_per_m2": 1.92, "first_layer_above_highest_ceramic_atom_angstrom": 2.26, "first_layer_to_nearest_ceramic_atom": {"Ni–Zr": {"least_angstrom": 2.47, "mean_angstrom": 2.68, "film_atoms": 12, "film_atoms_near_the_least": 11, "near_means_within_angstrom": 0.35}, "Ni–N": {"least_angstrom": 2.15, "mean_angstrom": 2.91, "film_atoms": 12, "film_atoms_near_the_least": 2, "near_means_within_angstrom": 0.35}}, "in_the_top_angstrom_of_a_cell_of_the_bare_face": "1 N and 1 Zr", "area_angstrom2": 62.9, "film_principal_strains": [0.0383, -0.0304], "angle_as_laid_between_film_shortest_in_plane_bond_and_face_shortest_repeat_degrees": 0.0, "k_mesh": [4, 3, 1], "structure_relaxed_by_PET_MAD": {"cell_angstrom": [[3.237, 6.473, 0.0], [-6.473, 6.473, 0.0], [0.0, 0.0, 26.404]], "elements": ["Zr", "Zr", "Zr", "Zr", "Zr", "Zr", "N", "N", "N", "N", "N", "N", "Zr", "Zr", "Zr", "Zr", "Zr", "Zr", "N", "N", "N", "N", "N", "N", "Zr", "Zr", "Zr", "Zr", "Zr", "Zr", "N", "N", "N", "N", "N", "N", "Zr", "Zr", "Zr", "Zr", "Zr", "Zr", "N", "N", "N", "N", "N", "N", "Ni", "Ni", "Ni", "Ni", "Ni", "Ni", "Ni", "Ni", "Ni", "Ni", "Ni", "Ni", "Ni", "Ni", "Ni", "Ni", "Ni", "Ni", "Ni", "Ni", "Ni", "Ni", "Ni", "Ni", "Ni", "Ni", "Ni", "Ni", "Ni", "Ni", "Ni", "Ni", "Ni", "Ni", "Ni", "Ni", "Ni", "Ni", "Ni", "Ni", "Ni", "Ni", "Ni", "Ni", "Ni", "Ni", "Ni", "Ni"], "positions_angstrom": [[-1.618, 4.854, 5.649], [-1.618, 8.091, 5.649], [-1.618, 11.328, 5.649], [-4.855, 8.091, 5.649], [1.618, 4.854, 5.649], [1.618, 8.091, 5.649], [-3.236, 6.472, 5.5], [-3.236, 9.709, 5.5], [-3.236, 12.946, 5.5], [0.0, 3.236, 5.5], [0.0, 6.472, 5.5], [0.0, 9.709, 5.5], [-3.236, 3.236, 7.828], [-3.236, 6.473, 7.828], [-3.236, 9.71, 7.828], [0.0, 0.0, 7.828], [0.0, 3.236, 7.828], [0.0, 6.473, 7.828], [-1.618, 4.855, 7.828], [-1.618, 8.091, 7.828], [-4.855, 4.855, 7.828], [-4.855, 8.091, 7.828], [1.618, 4.855, 7.828], [-1.618, 1.618, 7.828], [-1.623, 4.853, 10.128], [-1.62, 8.097, 10.118], [-4.851, 4.846, 10.118], [-4.862, 8.095, 10.138], [1.61, 4.847, 10.122], [-1.616, 1.631, 10.138], [-3.241, 6.479, 10.214], [-3.244, 9.701, 10.207], [-0.001, 0.001, 10.21], [-0.003, 3.234, 10.215], [0.005, 6.483, 10.211], [-3.228, 3.235, 10.21], [-0.048, 9.721, 12.669], [-3.212, 6.477, 12.608], [-3.209, 9.695, 12.646], [3.22, 6.413, 12.567], [0.014, 3.277, 12.658], [-0.02, 6.497, 12.597], [-1.616, 4.883, 12.321], [-1.621, 8.096, 12.294], [-4.858, 4.827, 12.287], [-4.877, 8.08, 12.395], [1.611, 4.846, 12.292], [-1.602, 1.62, 12.394], [-1.959, 14.38, 14.424], [-0.689, 12.189, 14.962], [0.661, 10.078, 15.04], [-4.554, 14.423, 14.426], [-3.103, 12.218, 15.008], [-1.771, 10.065, 14.97], [-0.448, 7.916, 14.935], [-5.534, 12.197, 14.94], [-0.968, 16.553, 15.005], [0.397, 14.378, 14.938], [1.739, 12.206, 14.858], [-3.392, 16.511, 15.087], [-2.189, 15.753, 16.936], [-0.92, 13.65, 16.851], [0.477, 11.484, 16.951], [-4.638, 15.745, 16.939], [-3.326, 13.689, 16.798], [-1.945, 11.468, 16.962], [-0.594, 9.304, 16.957], [-5.711, 13.633, 16.868], [-4.372, 11.482, 16.961], [-3.015, 9.308, 16.949], [1.554, 13.61, 16.908], [-3.573, 17.962, 16.943], [-2.379, 17.185, 18.902], [-1.03, 15.028, 18.902], [0.318, 12.87, 18.902], [1.667, 10.712, 18.902], [-3.458, 15.028, 18.902], [-2.109, 12.87, 18.902], [-0.76, 10.712, 18.902], [0.588, 8.554, 18.902], [-4.536, 12.87, 18.902], [-3.188, 10.712, 18.902], [-1.839, 8.554, 18.902], [-0.491, 6.397, 18.902], [-2.199, 14.308, 20.904], [-0.85, 12.151, 20.904], [0.498, 9.993, 20.904], [-4.626, 14.308, 20.904], [-3.278, 12.151, 20.904], [-1.929, 9.993, 20.904], [-0.581, 7.835, 20.904], [-5.705, 12.151, 20.904], [-1.12, 16.466, 20.904], [0.228, 14.308, 20.904], [1.577, 12.151, 20.904], [-3.548, 16.466, 20.904]]}, "structure_relaxed_by_DFT": {"cell_angstrom": [[3.237, 6.473, 0.0], [-6.473, 6.473, 0.0], [0.0, 0.0, 26.404]], "elements": ["Zr", "Zr", "Zr", "Zr", "Zr", "Zr", "N", "N", "N", "N", "N", "N", "Zr", "Zr", "Zr", "Zr", "Zr", "Zr", "N", "N", "N", "N", "N", "N", "Zr", "Zr", "Zr", "Zr", "Zr", "Zr", "N", "N", "N", "N", "N", "N", "Zr", "Zr", "Zr", "Zr", "Zr", "Zr", "N", "N", "N", "N", "N", "N", "Ni", "Ni", "Ni", "Ni", "Ni", "Ni", "Ni", "Ni", "Ni", "Ni", "Ni", "Ni", "Ni", "Ni", "Ni", "Ni", "Ni", "Ni", "Ni", "Ni", "Ni", "Ni", "Ni", "Ni", "Ni", "Ni", "Ni", "Ni", "Ni", "Ni", "Ni", "Ni", "Ni", "Ni", "Ni", "Ni", "Ni", "Ni", "Ni", "Ni", "Ni", "Ni", "Ni", "Ni", "Ni", "Ni", "Ni", "Ni"], "positions_angstrom": [[-1.618, 4.854, 5.649], [-1.618, 8.091, 5.649], [-1.618, 11.328, 5.649], [-4.855, 8.091, 5.649], [1.618, 4.854, 5.649], [1.618, 8.091, 5.649], [-3.236, 6.472, 5.5], [-3.236, 9.709, 5.5], [-3.236, 12.946, 5.5], [0.0, 3.236, 5.5], [0.0, 6.472, 5.5], [0.0, 9.709, 5.5], [-3.236, 3.236, 7.828], [-3.236, 6.473, 7.828], [-3.236, 9.71, 7.828], [0.0, 0.0, 7.828], [0.0, 3.236, 7.828], [0.0, 6.473, 7.828], [-1.618, 4.855, 7.828], [-1.618, 8.091, 7.828], [-4.855, 4.855, 7.828], [-4.855, 8.091, 7.828], [1.618, 4.855, 7.828], [-1.618, 1.618, 7.828], [-1.622, 4.858, 10.112], [-1.62, 8.093, 10.107], [-4.854, 4.841, 10.104], [-4.858, 8.088, 10.126], [1.612, 4.846, 10.104], [-1.621, 1.621, 10.13], [-3.243, 6.474, 10.203], [-3.245, 9.698, 10.199], [-0.003, -0.004, 10.201], [-0.006, 3.231, 10.206], [0.0, 6.479, 10.203], [-3.231, 3.232, 10.202], [-0.037, 9.716, 12.643], [-3.222, 6.471, 12.603], [-3.214, 9.69, 12.643], [3.221, 6.414, 12.542], [0.011, 3.27, 12.603], [-0.023, 6.492, 12.599], [-1.618, 4.873, 12.263], [-1.621, 8.093, 12.241], [-4.857, 4.837, 12.235], [-4.89, 8.077, 12.368], [1.606, 4.847, 12.232], [-1.596, 1.61, 12.364], [-1.987, 14.379, 14.508], [-0.698, 12.182, 14.974], [0.648, 10.078, 15.035], [-4.546, 14.421, 14.493], [-3.114, 12.191, 14.987], [-1.781, 10.049, 14.97], [-0.458, 7.921, 14.951], [-5.55, 12.204, 14.962], [-0.98, 16.545, 15.004], [0.392, 14.368, 14.947], [1.723, 12.227, 14.906], [-3.407, 16.542, 15.049], [-2.203, 15.758, 16.94], [-0.895, 13.644, 16.892], [0.472, 11.482, 16.971], [-4.63, 15.75, 16.943], [-3.317, 13.666, 16.809], [-1.95, 11.472, 16.976], [-0.59, 9.309, 16.973], [-5.721, 13.629, 16.913], [-4.366, 11.476, 16.977], [-3.022, 9.308, 16.964], [1.557, 13.621, 16.942], [-3.568, 17.953, 16.964], [-2.36, 17.196, 18.93], [-1.012, 15.038, 18.93], [0.337, 12.88, 18.93], [1.685, 10.722, 18.93], [-3.439, 15.038, 18.93], [-2.091, 12.88, 18.93], [-0.742, 10.722, 18.93], [0.606, 8.565, 18.93], [-4.518, 12.88, 18.93], [-3.17, 10.722, 18.93], [-1.821, 8.565, 18.93], [-0.473, 6.407, 18.93], [-2.181, 14.319, 20.931], [-0.832, 12.161, 20.931], [0.516, 10.003, 20.931], [-4.608, 14.319, 20.931], [-3.26, 12.161, 20.931], [-1.911, 10.003, 20.931], [-0.562, 7.846, 20.931], [-5.687, 12.161, 20.931], [-1.102, 16.476, 20.931], [0.247, 14.319, 20.931], [1.595, 12.161, 20.931], [-3.529, 16.476, 20.931]]}, "notes_on_the_results": {"warnings": ["The ceramic's top, from which the height is taken, is at its highest Zr, and 0.20 Å above the bare face's. Of the atoms in its outer 1 Å, 6 of 6 Zr have risen by 0.24 to 0.35 Å and 4 of 6 N have sunk by 0.18 to 0.21 Å. The rest have kept their heights within 0.1 Å."]}, "run_times": ["search of a film's placings with PET-MAD (96 atoms): 56 s on 16 vCPUs (AMD EPYC).", "r²SCAN+rVV10 relaxation of a slab, 5 runs (48 to 96 atoms): 31 to 790 s each on 16 vCPUs (AMD EPYC)."]}